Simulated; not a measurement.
{"material": "NbPt₂ on 3C-SiC(001)", "family": "contacts to silicon carbide", "design": {"semiconductor": "3C-SiC", "face": "(001)", "contact": "NbPt2"}, "name": "NbPt₂ on 3C-SiC(001)", "semiconductor": "3C-SiC", "semiconductor_face": "(001)", "contact": "NbPt2", "contact_structure": "relaxed from COD 1523673", "contact_space_group": "Immm", "spin": "none, so any magnetic order is left out", "terminating_element": null, "segregated_element": null, "method": "Periodic cells of alternating semiconductor and contact, each with two interfaces and its own orientation of the contact, which takes the strain. The learned potential PET-MAD chose each cell's endings and arrangement. Our DFT code then relaxed all but the semiconductor's middle in r²SCAN (PAW, 480 eV). A barrier joins r²SCAN's Fermi level to the bulk's HSE06 band edges through the electrostatic potential in that middle, with spin–orbit coupling in the valence edge. It and the interface energy are means of the cell's two interfaces. The interface energy is against the bulk semiconductor and the strained contact, whose strain energy is the learned potential's, at the chemical potentials given, which are in the middle of any range that is left free, and against the pure element for any added atoms. That with no reservoir has each cell at the potentials that favour it least, of those that the two crystals allow. A relaxation has settled once its forces are under 0.12 eV/Å and the next step promises under 0.03 eV, or once they are under 0.35 eV/Å and two steps have gained under 0.03 eV.", "check_against_measurements": {"summary": "This method failed its comparison with measurements on such contacts. Against 8 published barriers of cleanly laid or reacted contacts on bare 6H-SiC, it was 0.39 eV off (root mean square), and 0.18 eV too high on average. Seven more, on oxygen-covered 3C-SiC, were 0.71 eV too low. Over all 15, the difference between two contacts was 0.51 eV off, which is worse than the 0.41 eV of predicting none, and had the right sign in only 12 of 23 pairs that differ by 0.2 eV or more. Most compounds, and interface energies, are unchecked. The calculated gaps are 0.11 to 0.14 eV under the measured ones in Hara's thesis (Kyoto University). So these values are this method's, and aren't known to be a real contact's.", "properties": {}}, "notes": ["with one cell, the barrier is that of the arrangement found, and another search could give a different one", "every interface is clean and at 0 K; the search lets the outer 3 to 4 Å of each crystal mix, which for a reactive metal can take up most or all of the contact, as that may be only 11 Å thick", "the search is short and can miss the lowest arrangement, and the barriers have no image lowering or band bending", "the k-mesh is shifted to leave out the zone's centre, so states at a band's very edge aren't sampled; a negative barrier means that the Fermi level lies in the band, and its size is rough", "VASP supplied the band edges' small steps from the k-mesh to the true extrema, and the spin–orbit shift"], "electron_barrier_eV": 0.63, "hole_barrier_eV": 1.59, "hse06_band_gap_eV": 2.22, "interface_energy_J_per_m2": 1.69, "interface_energy_with_no_reservoir_J_per_m2": 2.15, "values_are": "means over the cells", "cells_without_a_result": 0, "barrier_standard_error_eV": 0.27, "barrier_standard_error_is": "from the 0.27 eV by which such a contact's cells usually scatter", "chemical_potentials_against_the_elements_eV": {"Si": -0.36, "C": -0.36, "Nb": -1.16, "Pt": -0.58}, "cells": [{"contact_face": "(001)", "contact_strains_percent": [4.0, -1.9], "area_angstrom2": 56.9, "formula": "C54Nb15Pt32Si60", "electron_barrier_eV": 0.63, "hole_barrier_eV": 1.59, "interface_energy_J_per_m2": 1.69, "rough_electron_barriers_at_the_semiconductors_upper_and_lower_faces_from_the_field_in_its_middle_eV": [0.78, 0.48], "k_mesh": [4, 4, 1], "largest_force_eV_per_angstrom": 0.092, "relaxation_settled": true, "thickest_mixed_layer_angstrom": 0.0, "contact_atoms": 47, "contact_atoms_over_3.6_angstrom_from_the_semiconductors": 31, "structure_from_the_learned_potential": {"lattice_angstrom": [[3.079, 6.157, 0.0], [-6.157, 6.157, 0.0], [-0.017, 2.002, 34.951]], "species": ["Nb", "Nb", "Nb", "Nb", "Nb", "Pt", "Pt", "Pt", "Pt", "Pt", "Pt", "Pt", "Si", "Si", "Si", "Si", "Si", "Si", "C", "C", "C", "C", "C", "C", "Si", "Si", "Si", "Si", "Si", "Si", "C", "C", "C", "C", "C", "C", "Si", "Si", "Si", "Si", "Si", "Si", "C", "C", "C", "C", "C", "C", "Si", "Si", "Si", "Si", "Si", "Si", "C", "C", "C", "C", "C", "C", "Si", "Si", "Si", "Si", "Si", "Si", "C", "C", "C", "C", "C", "C", "Si", "Si", "Si", "Si", "Si", "Si", "C", "C", "C", "C", "C", "C", "Si", "Si", "Si", "Si", "Si", "Si", "C", "C", "C", "C", "C", "C", "Si", "Si", "Si", "Si", "Si", "Si", "C", "C", "C", "C", "C", "C", "Si", "Si", "Si", "Si", "Si", "Si", "C", "C", "C", "C", "C", "C", "Si", "Si", "Si", "Si", "Si", "Si", "Pt", "Pt", "Pt", "Pt", "Pt", "Nb", "Nb", "Nb", "Nb", "Nb", "Pt", "Pt", "Pt", "Pt", "Pt", "Pt", "Pt", "Pt", "Pt", "Pt", "Nb", "Nb", "Nb", "Nb", "Nb", "Pt", "Pt", "Pt", "Pt", "Pt", "Pt", "Pt", "Pt", "Pt", "Pt"], "cartesian_positions_angstrom": [[-3.595, 6.939, -14.314], [-3.062, 11.931, -14.15], [-1.823, 3.175, -14.08], [0.595, 4.422, -14.11], [-1.128, 8.167, -13.848], [-4.109, 4.818, -12.664], [-1.474, 5.472, -12.632], [1.077, 6.681, -12.615], [0.374, 2.011, -12.553], [-3.631, 10.186, -12.145], [-3.162, 7.562, -11.853], [0.362, 9.035, -11.456], [-1.439, 7.743, -10.381], [-1.71, 10.744, -10.443], [-1.172, 1.46, -10.375], [-1.133, 4.691, -10.384], [1.251, 4.606, -10.313], [-4.847, 7.723, -10.267], [-1.535, 3.102, -9.302], [-1.472, 6.198, -9.282], [-4.646, 6.104, -9.296], [-1.577, 9.264, -9.26], [1.57, 6.143, -9.251], [1.501, 3.082, -9.19], [-3.062, 6.155, -8.235], [-3.08, 3.108, -8.196], [-3.107, 9.23, -8.16], [0.031, 6.192, -8.157], [-3.074, 12.277, -8.151], [-0.02, 3.082, -8.137], [-3.069, 4.636, -7.106], [-3.082, 7.678, -7.103], [0.007, 7.729, -7.086], [-0.006, 4.638, -7.072], [-0.01, 1.526, -7.076], [-3.079, 10.758, -7.06], [-1.542, 7.7, -6.001], [-4.61, 4.617, -5.993], [-1.543, 4.632, -5.991], [-4.617, 7.688, -5.995], [1.537, 7.702, -5.983], [1.537, 4.615, -5.978], [-1.54, 3.088, -4.901], [-1.54, 6.166, -4.902], [-1.538, 9.235, -4.905], [-4.616, 6.155, -4.902], [1.539, 3.071, -4.901], [1.536, 6.16, -4.897], [3.079, 6.157, -3.81], [0.0, 3.079, -3.81], [0.0, 6.157, -3.81], [0.0, 9.236, -3.81], [-3.079, 6.157, -3.81], [-3.079, 9.236, -3.81], [0.0, 1.539, -2.721], [0.0, 4.618, -2.721], [0.0, 7.696, -2.721], [-3.079, 4.618, -2.721], [-3.079, 7.696, -2.721], [-3.079, 10.775, -2.721], [-1.539, 10.775, -1.633], [-4.618, 7.696, -1.633], [1.539, 4.618, -1.633], [1.539, 7.696, -1.633], [-1.539, 4.618, -1.633], [-1.539, 7.696, -1.633], [-4.618, 6.157, -0.544], [1.539, 3.079, -0.544], [1.539, 6.157, -0.544], [-1.539, 3.079, -0.544], [-1.539, 6.157, -0.544], [-1.539, 9.236, -0.544], [0.0, 9.236, 0.544], [-3.079, 6.157, 0.544], [-3.079, 9.236, 0.544], [3.079, 6.157, 0.544], [0.0, 3.079, 0.544], [0.0, 6.157, 0.544], [-3.079, 4.618, 1.633], [-3.079, 7.696, 1.633], [-3.079, 10.775, 1.633], [0.0, 1.539, 1.633], [0.0, 4.618, 1.633], [0.0, 7.696, 1.633], [1.539, 7.696, 2.721], [-1.539, 4.618, 2.721], [-1.539, 7.696, 2.721], [-1.539, 10.775, 2.721], [-4.618, 7.696, 2.721], [1.539, 4.618, 2.721], [-1.539, 3.079, 3.81], [-1.539, 6.157, 3.81], [-1.539, 9.236, 3.81], [-4.618, 6.157, 3.81], [1.539, 3.079, 3.81], [1.539, 6.157, 3.81], [3.076, 6.157, 4.906], [0.004, 3.074, 4.905], [0.002, 6.155, 4.901], [-0.003, 9.232, 4.902], [-3.075, 6.157, 4.902], [-3.08, 9.234, 4.902], [0.032, 4.617, 5.99], [-3.11, 10.772, 5.992], [-3.054, 7.697, 5.992], [-3.078, 4.616, 5.991], [-0.023, 7.692, 5.992], [-0.0, 1.537, 6.0], [-1.501, 4.612, 7.051], [-1.576, 10.773, 7.052], [-4.583, 7.707, 7.072], [1.506, 7.679, 7.073], [-1.538, 7.693, 7.13], [1.539, 4.615, 7.149], [-4.646, 6.158, 8.088], [-1.51, 3.069, 8.087], [-1.514, 6.128, 8.197], [-1.566, 9.257, 8.203], [-4.547, 9.203, 8.233], [1.469, 6.183, 8.235], [-3.118, 5.807, 9.12], [-3.034, 3.413, 9.126], [-0.008, 2.76, 9.214], [0.011, 0.314, 9.217], [-0.05, 6.043, 9.446], [-3.031, 9.349, 9.446], [-1.506, 7.681, 10.998], [0.217, 4.185, 11.042], [-3.266, 11.203, 11.047], [-3.905, 6.412, 11.191], [-2.214, 2.822, 11.193], [0.02, 1.536, 12.423], [-3.7, 8.864, 12.485], [0.666, 6.522, 12.492], [-1.817, 5.263, 12.534], [-1.225, 10.123, 12.541], [0.341, 4.004, 13.81], [-3.377, 11.385, 13.819], [-1.516, 7.692, 13.862], [-4.0, 6.446, 13.917], [-2.118, 2.782, 13.921], [-1.819, 5.232, 15.29], [-3.677, 8.939, 15.25], [0.646, 6.453, 15.282], [-1.216, 10.158, 15.306], [0.021, 1.537, 15.261], [-1.51, 7.69, 16.674], [-3.361, 11.396, 16.706], [-2.144, 2.775, 16.709], [-3.982, 6.452, 16.693], [0.323, 4.0, 16.667], [-1.824, 5.231, 18.079], [-3.677, 8.917, 17.995], [0.654, 6.455, 18.077], [-1.229, 10.16, 18.119], [0.021, 1.544, 18.062], [-1.507, 7.684, 19.51], [-3.342, 11.434, 19.632], [-2.163, 2.771, 19.524], [-3.973, 6.436, 19.546], [0.339, 4.013, 19.529]]}, "structure_relaxed_in_r2scan": {"lattice_angstrom": [[3.079, 6.157, 0.0], [-6.157, 6.157, 0.0], [0.1, 1.915, 34.946]], "species": ["Nb", "Nb", "Nb", "Nb", "Nb", "Pt", "Pt", "Pt", "Pt", "Pt", "Pt", "Pt", "Si", "Si", "Si", "Si", "Si", "Si", "C", "C", "C", "C", "C", "C", "Si", "Si", "Si", "Si", "Si", "Si", "C", "C", "C", "C", "C", "C", "Si", "Si", "Si", "Si", "Si", "Si", "C", "C", "C", "C", "C", "C", "Si", "Si", "Si", "Si", "Si", "Si", "C", "C", "C", "C", "C", "C", "Si", "Si", "Si", "Si", "Si", "Si", "C", "C", "C", "C", "C", "C", "Si", "Si", "Si", "Si", "Si", "Si", "C", "C", "C", "C", "C", "C", "Si", "Si", "Si", "Si", "Si", "Si", "C", "C", "C", "C", "C", "C", "Si", "Si", "Si", "Si", "Si", "Si", "C", "C", "C", "C", "C", "C", "Si", "Si", "Si", "Si", "Si", "Si", "C", "C", "C", "C", "C", "C", "Si", "Si", "Si", "Si", "Si", "Si", "Pt", "Pt", "Pt", "Pt", "Pt", "Nb", "Nb", "Nb", "Nb", "Nb", "Pt", "Pt", "Pt", "Pt", "Pt", "Pt", "Pt", "Pt", "Pt", "Pt", "Nb", "Nb", "Nb", "Nb", "Nb", "Pt", "Pt", "Pt", "Pt", "Pt", "Pt", "Pt", "Pt", "Pt", "Pt"], "cartesian_positions_angstrom": [[-3.679, 6.972, -14.272], [-3.116, 11.971, -14.153], [-1.867, 3.26, -14.076], [0.553, 4.51, -14.071], [-1.155, 8.22, -13.847], [-4.167, 4.805, -12.681], [-1.497, 5.511, -12.575], [1.024, 6.769, -12.61], [0.333, 1.988, -12.524], [-3.679, 10.285, -12.157], [-3.149, 7.698, -11.882], [0.375, 9.126, -11.439], [-1.422, 7.724, -10.407], [-1.67, 10.73, -10.427], [-1.228, 1.445, -10.391], [-1.128, 4.691, -10.345], [1.239, 4.604, -10.284], [-4.805, 7.71, -10.284], [-1.525, 3.076, -9.273], [-1.476, 6.204, -9.27], [-4.644, 6.099, -9.298], [-1.575, 9.243, -9.256], [1.574, 6.15, -9.238], [1.509, 3.066, -9.187], [-3.06, 6.156, -8.226], [-3.076, 3.094, -8.187], [-3.101, 9.22, -8.155], [0.029, 6.193, -8.151], [-3.071, 12.274, -8.147], [-0.013, 3.072, -8.128], [-3.069, 4.63, -7.105], [-3.083, 7.675, -7.093], [0.004, 7.721, -7.074], [0.0, 4.633, -7.073], [-0.004, 1.519, -7.068], [-3.078, 10.755, -7.061], [-1.542, 7.696, -5.995], [-4.609, 4.615, -5.994], [-1.54, 4.629, -5.992], [-4.615, 7.686, -5.988], [1.538, 7.698, -5.98], [1.539, 4.613, -5.979], [-1.538, 3.085, -4.902], [-1.54, 6.162, -4.9], [-1.538, 9.235, -4.904], [-4.616, 6.151, -4.9], [1.539, 3.072, -4.9], [1.537, 6.156, -4.897], [3.079, 6.157, -3.81], [0.0, 3.079, -3.81], [0.0, 6.157, -3.81], [0.0, 9.236, -3.81], [-3.079, 6.157, -3.81], [-3.079, 9.236, -3.81], [0.0, 1.539, -2.721], [0.0, 4.618, -2.721], [0.0, 7.696, -2.721], [-3.079, 4.618, -2.721], [-3.079, 7.696, -2.721], [-3.079, 10.775, -2.721], [-1.539, 10.775, -1.633], [-4.618, 7.696, -1.633], [1.539, 4.618, -1.633], [1.539, 7.696, -1.633], [-1.539, 4.618, -1.633], [-1.539, 7.696, -1.633], [-4.618, 6.157, -0.544], [1.539, 3.079, -0.544], [1.539, 6.157, -0.544], [-1.539, 3.079, -0.544], [-1.539, 6.157, -0.544], [-1.539, 9.236, -0.544], [0.0, 9.236, 0.544], [-3.079, 6.157, 0.544], [-3.079, 9.236, 0.544], [3.079, 6.157, 0.544], [0.0, 3.079, 0.544], [0.0, 6.157, 0.544], [-3.079, 4.618, 1.633], [-3.079, 7.696, 1.633], [-3.079, 10.775, 1.633], [0.0, 1.539, 1.633], [0.0, 4.618, 1.633], [0.0, 7.696, 1.633], [1.539, 7.696, 2.721], [-1.539, 4.618, 2.721], [-1.539, 7.696, 2.721], [-1.539, 10.775, 2.721], [-4.618, 7.696, 2.721], [1.539, 4.618, 2.721], [-1.539, 3.079, 3.81], [-1.539, 6.157, 3.81], [-1.539, 9.236, 3.81], [-4.618, 6.157, 3.81], [1.539, 3.079, 3.81], [1.539, 6.157, 3.81], [3.075, 6.162, 4.904], [0.002, 3.078, 4.9], [-0.001, 6.16, 4.898], [-0.008, 9.235, 4.896], [-3.08, 6.159, 4.901], [-3.083, 9.238, 4.899], [0.022, 4.62, 5.98], [-3.114, 10.775, 5.99], [-3.065, 7.702, 5.986], [-3.094, 4.614, 5.986], [-0.031, 7.7, 5.984], [-0.007, 1.544, 5.993], [-1.516, 4.608, 7.028], [-1.586, 10.779, 7.057], [-4.595, 7.718, 7.062], [1.497, 7.691, 7.058], [-1.55, 7.698, 7.116], [1.526, 4.63, 7.137], [-4.657, 6.175, 8.081], [-1.53, 3.077, 8.077], [-1.524, 6.121, 8.153], [-1.589, 9.25, 8.224], [-4.586, 9.222, 8.222], [1.473, 6.202, 8.221], [-3.121, 5.864, 9.1], [-3.044, 3.359, 9.154], [-0.042, 2.817, 9.235], [0.004, 0.293, 9.236], [-0.064, 6.053, 9.378], [-3.093, 9.41, 9.409], [-1.245, 7.48, 11.084], [0.241, 4.289, 11.044], [-3.172, 11.182, 11.076], [-3.76, 6.41, 11.211], [-2.119, 2.824, 11.207], [0.133, 1.52, 12.321], [-3.598, 8.842, 12.466], [0.823, 6.519, 12.592], [-1.757, 5.197, 12.619], [-1.122, 10.127, 12.58], [0.449, 3.953, 13.813], [-3.281, 11.374, 13.835], [-1.43, 7.677, 13.902], [-3.91, 6.44, 13.936], [-2.032, 2.76, 13.953], [-1.738, 5.201, 15.323], [-3.611, 8.933, 15.265], [0.727, 6.412, 15.308], [-1.138, 10.142, 15.329], [0.1, 1.505, 15.275], [-1.448, 7.676, 16.693], [-3.291, 11.375, 16.735], [-2.065, 2.734, 16.735], [-3.92, 6.435, 16.698], [0.4, 3.97, 16.686], [-1.766, 5.209, 18.098], [-3.616, 8.894, 18.035], [0.721, 6.438, 18.107], [-1.166, 10.138, 18.125], [0.087, 1.514, 18.073], [-1.467, 7.651, 19.531], [-3.272, 11.379, 19.638], [-2.112, 2.76, 19.528], [-3.906, 6.388, 19.547], [0.399, 4.0, 19.569]]}}], "notes_on_the_results": {"notes": ["the search could add or remove atoms at the chemical potentials given, as if from a reservoir, and the interface energy includes what that gained; had the two crystals been their only source, with pure elements left over, the same cells would give 2.15 J/m², or less if those elements reacted in turn"]}, "run_times": ["structure search with the learned potential PET-MAD (161 atoms): 1,439 s on 16 vCPUs (AMD EPYC).", "r²SCAN relaxation in our DFT code (161 atoms): 299 s on 16 vCPUs (AMD EPYC).", "r²SCAN single point in our DFT code (161 atoms): 438 s on 16 vCPUs (AMD EPYC)."]}